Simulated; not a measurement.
{"formula": "MgIn2GeN4", "space_group": "I-42m", "property": "lattice thermal conductivity", "of": {"temperature_K": 300}, "method": {"name": "the phonons' Boltzmann equation with three-phonon, four-phonon and isotope scattering, and wave-like tunnelling between branches, on forces from r²SCAN", "program": "The DFT code, phono3py 4.13 and FourPhonon 1.3, with our own scripts for the force constants", "known_error": "In our test of r²SCAN near 300 K on 44 crystals that are bonded in three dimensions, it lay typically 13% above single crystals' measured values and 50% above polycrystals', and one in ten was off by a factor of 2."}, "notes": ["The conductivity is a mean over directions, for the perfect lattice as it is at 0 K, whether or not that survives to this temperature.", "The force constants were fitted to the forces in 140 randomly displaced supercells, with Born charges found by perturbation theory with r²SCAN.", "The strongest bonds set the cubic forces' share, which says little of a loosely held atom.", "The carriers' medians are weighted by the heat that each mode carries, and that of the free path needn't be the product of the other two. These medians follow whichever modes still carry the heat, so more scattering can raise them.", "Branches are counted from the lowest at each wavevector.", "The phonons' mesh has 1,210 wavevectors, and a listed mode's share of the heat is that of all its equivalent wavevectors together. The modes nearest Γ also stand for the longer waves that the mesh misses, so their shares, and those of the lowest frequencies, depend on the mesh.", "The grains' walls are taken to scatter every phonon. The values by axis within one grain include tunnelling.", "The crystal is taken as perfectly ordered, and any mixing of its elements on one kind of site, as in a solid solution, would usually lower the conductivity, and greatly if their masses differ widely.", "Wavevectors q are in the reciprocal axes of the conventional cell.", "The remaining notes are on the crystal's structure and ground state.", "The gap in r²SCAN is typically 20 to 30% too narrow, by our tests."], "values": {"conductivity_W_per_m_K": 62, "conductivity_by_axis_W_per_m_K": {"a": 64, "b": 64, "c": 59}, "isotopically_pure_conductivity_W_per_m_K": 65, "conductivity_in_100_nm_grains_W_per_m_K": 19, "conductivity_by_axis_within_one_100_nm_grain_W_per_m_K": {"a": 21, "b": 21, "c": 16}, "frequency_below_which_heat_is_carried_in_100_nm_grains_cm-1": {"50%": 102, "90%": 197}, "percent_of_heat_by_the_lowest_three_branches_in_100_nm_grains": 66, "lattice_thermal_diffusivity_mm2_per_s": 28, "isochoric_heat_capacity_MJ_per_m3_K": 2.24, "heat_carriers": {"median_free_path_nm": 290, "median_speed_km_per_s": 3.5, "median_lifetime_ps": 73, "percent_of_heat_capacity_that_carries_half_the_heat": 1.4}, "frequency_below_which_heat_is_carried_cm-1": {"50%": 80, "90%": 139}, "percent_of_heat_by_frequency_cm-1": {"0 to 40": 16, "40 to 60": 16, "60 to 80": 18, "80 to 100": 23, "100 to 120": 10, "120 to 140": 7, "140 to 160": 3, "160 to 180": 2, "180 to 200": 2, "over 200": 3}, "percent_of_heat_by_branch": {"1": 29, "2": 29, "3": 28, "4": 5, "5": 2, "6": 1, "7 to 24": 6}, "modes_that_carry_the_most_heat": [{"branch": 3, "at": "q = (1/11, 0, 1/5)", "equivalent_wavevectors": 8, "frequency_cm-1": 63, "speed_km_per_s": 6.3, "lifetime_ps": 150, "percent_of_heat": 4.1}, {"branch": 3, "at": "q = (1/11, 0, 0)", "equivalent_wavevectors": 4, "frequency_cm-1": 38, "speed_km_per_s": 5.9, "lifetime_ps": 270, "percent_of_heat": 3.3}, {"branch": 2, "at": "q = (1/11, 0, 0)", "equivalent_wavevectors": 4, "frequency_cm-1": 26, "speed_km_per_s": 4.0, "lifetime_ps": 560, "percent_of_heat": 3.2}, {"branch": 1, "at": "q = (1/11, 0, 0)", "equivalent_wavevectors": 4, "frequency_cm-1": 23, "speed_km_per_s": 3.6, "lifetime_ps": 620, "percent_of_heat": 2.9}, {"branch": 3, "at": "q = (1/11, 1/11, 1/5)", "equivalent_wavevectors": 8, "frequency_cm-1": 80, "speed_km_per_s": 6.5, "lifetime_ps": 97, "percent_of_heat": 2.3}, {"branch": 3, "at": "q = (2/11, 1/11, 1/5)", "equivalent_wavevectors": 16, "frequency_cm-1": 103, "speed_km_per_s": 5.8, "lifetime_ps": 63, "percent_of_heat": 2.0}, {"branch": 3, "at": "q = (0, 0, 1/5)", "equivalent_wavevectors": 2, "frequency_cm-1": 42, "speed_km_per_s": 5.8, "lifetime_ps": 290, "percent_of_heat": 2.0}, {"branch": 3, "at": "q = (1/11, 1/11, 0)", "equivalent_wavevectors": 4, "frequency_cm-1": 56, "speed_km_per_s": 6.1, "lifetime_ps": 170, "percent_of_heat": 1.9}], "heat_capacity_weighted_anharmonic_linewidth_percent_of_frequency": 0.39, "cubic_forces_at_classical_thermal_displacements_percent_of_harmonic": 15, "four_phonon_percent_of_heat_carrying_phonons_scattering": 4, "tunnelling_percent_of_conductivity": 0}, "structure": {"cell": {"a": 4.838, "c": 9.295}, "sites": [["Mg", "2a", 0, 0, 0], ["In", "4d", 0, 0.5, 0.25], ["Ge", "2b", 0, 0, 0.5], ["N", "8i", 0.2295, 0.2295, 0.3891]], "relaxed_in": "r²SCAN", "starting_structure": "a calculated one from the Alexandria database"}, "ground_state": {"method": "r²SCAN", "program": "dft", "energy_above_hull_meV_per_atom": 40, "magnetic_order": "none"}, "notes_on_the_results": {"notes": ["The conductivity would be 4% higher without four-phonon scattering, and 2% lower in the relaxation-time approximation.", "Our own correction for the longest sound waves, which phono3py's mesh samples poorly, gives 11% of the conductivity.", "By the fitted force constants, the lowest optical mode at Γ is 143 cm⁻¹, moving the atoms mostly along c, with 97% of its kinetic energy on In; and the lowest mode of the waves that double the cell, at q = (1/2, 1/2, 0), is 89 cm⁻¹, moving the atoms mostly along c, with 77% of its kinetic energy on In and 10% on N. A mode can be low because its atoms are heavy, so these shares needn't show which atom is held most loosely.", "A separate calculation of its harmonic spectrum, by frozen waves, found no imaginary mode at its own wavevectors."]}, "run_times": {"this_property": ["Drawing of randomly displaced supercells: 1 s on 4 vCPUs (Intel Xeon).", "r²SCAN single point, 134 runs: from 12 s (24 atoms, 18 k-points) to 30 s (40 atoms, 12 k-points) on 4 vCPUs (AMD EPYC), summing to 45 min.", "r²SCAN single point, 10 runs: from 9 s (40 atoms, 16 k-points) to 20 s (40 atoms, 36 k-points) on 16 vCPUs (AMD EPYC), summing to 2.3 min.", "r²SCAN DFPT permittivity and Born charges with their ground state (8 atoms, 200 k-points, further k-points of its own for the field's response): 33 s on 16 vCPUs (AMD EPYC).", "phono3py and FourPhonon, phonon Boltzmann transport with three-phonon scattering and randomly sampled four-phonon processes, after a fit of force constants to given forces (8 atoms, 1,210 three-phonon q-points): 3.0 min on 16 vCPUs (AMD EPYC).", "Together these used 4.5 vCPU-hours."]}}